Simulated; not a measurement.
{"formula": "MgZn3Se4", "space_group": "I-42m", "property": "point defect", "of": {"defect": "Ni on Mg's site"}, "method": {"name": "r²SCAN supercell at one k-point, searched from several starting structures in PBEsol, corrected for its size, and set against HSE06's band edges", "program": "VASP 6.6.1, with our DFT code for the band edges and the permittivity, and pydefect 0.10.1 for the correction", "known_error": "Twenty-nine levels of Ti to Cu, nearly all in tetrahedral semiconductors, were 0.2 eV from measured ones on average, but both in gaps of over 3.5 eV were 0.8 too high; formation energies were 0.5 eV off for Schottky and Frenkel pairs, nearly all in halides, and a like calculation of neutral oxygen vacancies was 0.8 eV off."}, "notes": ["Where Ni has a partly filled d or f shell, its levels are less sure, since r²SCAN misplaces such a shell.", "An electron that might trap itself beside it wasn't sought. Only the nearest neighbours are listed, so longer bonds may be left out. HSE06 often makes so wide a gap too narrow, by a few tenths of an eV or, in the widest, by over 2 eV, so levels may lie further from one edge or both than is given, and one just inside the true gap may be missed. The edges' error also passes into the formation energies of charged states, and of those with a shallow or localised carrier.", "The remaining notes are on the crystal's structure and ground state.", "The gap in r²SCAN is typically 20 to 30% too narrow, by our tests."], "caution": "Some of these results are doubtful; see the notes after them.", "structure": {"cell": {"a": 5.739, "c": 11.464}, "sites": [["Mg", "2a", 0, 0, 0], ["Zn", "2b", 0, 0, 0.5], ["Zn", "4d", 0, 0.5, 0.25], ["Se", "8i", 0.2422, 0.2422, 0.3718]], "relaxed_in": "r²SCAN", "starting_structure": "a calculated one from the Alexandria database"}, "values": {"host_band_gap_eV": 2.68, "stable_charges": [1, 0, -1], "transition_levels": [{"charges": "+1/0", "above_valence_band_eV": 0.42, "below_conduction_band_eV": 2.25}, {"charges": "0/-1", "above_valence_band_eV": 2.07, "below_conduction_band_eV": 0.6}], "formation_energy_with_fermi_level_at_valence_band_top_eV": {"+2": 0.7, "+1": 0.02, "0": 0.45, "-1": 2.52, "-2": 5.95}, "formation_energy_with_fermi_level_in_mid_gap_eV": 0.45, "growth_for_these_energies": {"favours_the_defect": "most", "chemical_potentials_from_elements_at_0_K_eV": {"Ni": 0.0, "Mg": -2.25}, "in_equilibrium_with": ["the phases into which the crystal would decompose, in its place", "solid ZnSe from the Materials Project", "solid NiSe from the Materials Project"]}, "unpaired_electrons": {"+1": 3, "0": 2, "-1": 1}, "capture_of_a_carrier": {"charge_before": -1, "captures": "hole", "zero_phonon_line_eV": 2.07, "relaxation_energy_eV": 0.21, "mean_phonon_energy_meV": 21, "huang_rhys_factor": 10.0, "classical_barrier_to_nonradiative_capture_eV": 4.18, "emission_peak_if_radiative_eV": 1.87, "emission_width_at_300_K_eV": 0.25}}, "ground_state": {"method": "r²SCAN", "program": "our DFT code", "energy_above_hull_meV_per_atom": 11, "magnetic_order": "none"}, "notes_on_the_results": {"notes": ["Charges from +4 to −2 were calculated, in a supercell of 48 atoms whose images lie 10.7 Å apart. There, at one mean-value k-point, away from Γ, VASP relaxed 30 defect structures with PBEsol, and then, with r²SCAN, the best at each charge that the defect held. A relaxation stops, often at its first step in the second functional, once it is predicted to gain under 4 meV more in the first or 8 meV in the second, and that gain is counted. One that runs out of steps may have up to 50 meV left. The size correction (after Kumagai and Oba) uses a static permittivity of 8.7.", "Aligned by the mean electrostatic potential, HSE06's valence-band top lies 0.34 eV below r²SCAN's, and its conduction-band bottom 0.16 eV above r²SCAN's, whose gap is 2.18 eV with the supercell's settings. Unless it is said below, a deep level stays put while those edges move, so its depth changes by that edge's shift.", "At a charge of 0, with two unpaired electrons and 81% of the atoms' spin on one Ni, it has 4 Se at 2.44 Å, where Mg had 4 Se at 2.56 Å. At a charge of −1, with one unpaired electron and 92% of the atoms' spin on one Ni, it has 4 Se at 2.42 Å, where Mg had 4 Se at 2.56 Å. At a charge of +1, with three unpaired electrons and 60% of the atoms' spin on one Ni, it has 4 Se at 2.39 Å, where Mg had 4 Se at 2.56 Å.", "These energies put the crystal 11 meV per atom above its competing phases of other formulas, which is within the functional's error, so it is taken as level with them, which narrows the chemical potentials' range or fixes them.", "At a charge of −1 the defect can capture a hole from the valence-band top, which frees 2.07 eV. The atoms then move, by 2.1 amu^½ Å in mass-weighted distance, and give 0.21 eV to phonons, so the emission peaks at 1.87 eV. Of that relaxation, 0.11 eV is the correction for the cell's size, mostly for the ions' polarisation beyond it. The motion and its forces are only those within the cell. By the forces that set off that motion, the phonons' mean energy is 21 meV, and so the Huang–Rhys factor is 10.0. That makes the band 0.16 eV wide at half its height in the cold, and 0.25 eV at 300 K. The two states' parabolas cross 4.2 eV up, which is the classical barrier to capture without light. Any error in HSE06's gap passes into these energies. Stiff modes rule the phonons' mean energy, so the Huang–Rhys factor is a lower bound. This isn't the light of a transition within Ni's own d or f shells, which wasn't calculated. In our tests in GaN, this method's emission peaks were 0.15 to 0.9 eV too low.", "These numbers aren't settled, and are only for information. With the Fermi level at the valence-band top, the formation energy came out at 2.47 eV at a charge of +4.", "With the Fermi level less than 0.16 eV below the conduction-band bottom its energy is below zero, so it would form until it had pushed the Fermi level back."]}, "run_times": {"this_property": ["Our DFT code, r²SCAN single point (8 atoms, 75 k-points): 8 s on 4 vCPUs (Intel Xeon 6975P-C).", "Our DFT code, HSE06 single point with band energies (8 atoms, 75 k-points, bands at 1 k-point): 45 s on 16 vCPUs (Intel Xeon).", "Our DFT code, r²SCAN single point with band energies (8 atoms, 5×5×5 k-mesh, bands at 4 k-points): 6 s on 4 vCPUs (Intel Xeon 6975P-C).", "Our DFT code, r²SCAN DFPT Γ-point phonons, permittivity and Born charges with their ground state (8 atoms, 75 k-points, further k-points of its own for the field's response): 2.3 min on 4 vCPUs (Intel Xeon Platinum 8488C).", "pydefect, finite-size charge corrections, 35 runs: 2 to 3 s each on 4 vCPUs, summing to 71 s.", "Its runs, timed or not, include those on the perfect crystal, and any on an element, but not those behind its hull of competing phases."]}}